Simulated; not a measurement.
{"material": "amorphous Hf₅₃Al₃₉Nb₈ oxide", "family": "amorphous high-κ oxides", "design": {"base": "Hf", "second": "Al", "second_percent": 39, "third": "Nb", "third_percent": 8, "fourth": null, "fourth_percent": 0, "nitrogen": 0}, "nominal_atomic_percent": {"Al": 13.71, "Hf": 18.63, "Nb": 2.81, "O": 64.85}, "method": "One cell of this glass, which learned potentials quenched from the melt and DFT then relaxed. One cell's values scatter about the glass's. Springs kept the hot anions from pairing. So fast a quench leaves more disorder than a real glass has, and the composition may really crystallise or unmix. VASP then calculated the cells in r²SCAN+rVV10 at one k-point, without spin. A learned potential proposes how the ions follow a strain or a field, and directions in which it slides are pinned. That can leave one cell's modulus a fifth too high. The moduli are Voigt's averages, an upper bound. Neighbours are counted within 1.32 times the cation's usual distance to its three nearest anions, and their means are over the cations. The mean bond length averages each kind of bond's median. The formation energy is from the elements' crystals and molecules, with no correction. The electrons' responses are plain r²SCAN's. The spectrum is of independent electrons on a finer mesh, with the empty bands raised by HSE06's shift. Tauc's line is fitted where α is 30,000 to 200,000 per cm, and no gap is given where it ends well below the cells' lowest transitions. The index is at 633 nm, from ε∞ in a finite field, with that spectrum's dispersion.", "check_against_measurements": {"summary": "Against measurements on dense films and bulk glasses of oxides and oxynitrides, this method's mean error, and its root-mean-square error in a change, were: density 1% low and 5% (45 cases); Young's modulus 18% low and 21% (29 cases); index 1% high and 3% (34 cases); dielectric constant κ 3% low and 37% (76 cases); Tauc gap 13% low and 23% (31 cases, and 1 with no value). Over amorphous materials of all sorts, they were 1% high and 2% for 50 bond lengths, and 1% high and 13% for 53 coordination numbers. No formation energy or thermal conductivity was compared.", "properties": {"density": {"bar": "met", "least_change_taken_as_resolved": "12%"}, "Young's modulus": {"bar": "missed, with an error in a change of 21% (23% among films), against a bar of 11% and 64% for predicting no change", "least_change_taken_as_resolved": "26%"}, "refractive index": {"bar": "missed, with an error in a change of 4.1% among films, against a bar of 3.5% and 19% for predicting no change", "least_change_taken_as_resolved": "7%"}, "dielectric constant κ": {"bar": "missed, with an error in a change of 37% (45% among films), against a bar of 15% and 90% for predicting no change", "least_change_taken_as_resolved": "57%"}, "Tauc gap": {"bar": "missed, with an error in a change of 23%, against a bar of 9% and 39% for predicting no change", "least_change_taken_as_resolved": "26%"}, "mean bond length": {"bar": "missed, with an error in a change of 2.7% among films, against a bar of 2% and 22% for predicting no change", "least_change_taken_as_resolved": "4%"}, "mean coordination number": {"bar": "missed, with an error in a change of 13% (15% among films), against a bar of 10% and 69% for predicting no change", "least_change_taken_as_resolved": "17%"}}}, "atoms_in_the_cell": {"Al": 13, "Hf": 18, "Nb": 3, "O": 63}, "density_g_per_cm3": 6.877, "youngs_modulus_gpa": 138.082, "mean_coordination": 5.676, "mean_bond_length_angstrom": 2.011, "formation_energy_ev_per_atom": -3.474, "static_dielectric_constant": 14.745, "refractive_index": 1.956, "tauc_gap_ev": 4.81, "bulk_modulus_gpa": 96.073, "shear_modulus_gpa": 54.775, "electronic_dielectric_constant": 3.721, "hse06_gap_between_levels_at_gamma_ev": 4.55, "failures": [], "structure_from_the_learned_potential": {"cubic_cell_side_angstrom": 10.572, "positions_angstrom": {"Al": [[1.898, 6.103, 7.947], [6.935, 0.085, 9.161], [9.699, 5.743, 2.148], [2.354, 1.179, 10.25], [2.441, 4.009, 9.816], [6.438, 2.366, 0.86], [3.726, 1.918, 2.721], [4.934, 2.096, 8.611], [5.726, 4.464, 2.304], [4.857, 5.012, 7.833], [5.626, 7.783, 1.938], [0.464, 1.939, 5.763], [2.05, 9.688, 4.906]], "Hf": [[4.879, 6.898, 4.782], [2.843, 6.3, 2.04], [8.832, 2.77, 3.157], [8.402, 2.928, 7.913], [1.13, 3.521, 1.847], [9.6, 0.977, 0.392], [6.829, 7.755, 7.51], [8.797, 8.28, 0.541], [6.962, 5.822, 10.246], [2.836, 4.051, 5.209], [8.249, 7.293, 4.263], [8.038, 0.322, 5.954], [10.287, 10.371, 3.351], [10.296, 8.444, 6.544], [6.25, 3.841, 5.282], [10.032, 4.886, 5.729], [9.793, 5.74, 9.102], [4.009, 9.356, 7.761]], "Nb": [[4.929, 0.773, 5.397], [1.289, 8.967, 9.374], [3.309, 9.535, 1.91]], "O": [[2.451, 3.014, 3.305], [0.804, 0.366, 5.092], [5.795, 6.24, 8.647], [5.729, 3.469, 7.822], [8.803, 0.979, 4.127], [3.275, 5.004, 8.502], [2.793, 4.561, 0.943], [9.012, 6.009, 0.452], [5.989, 1.45, 9.962], [9.452, 9.831, 1.674], [9.257, 9.092, 4.688], [7.01, 3.439, 3.385], [6.626, 1.81, 5.491], [7.385, 1.071, 7.791], [8.073, 4.042, 6.067], [3.903, 7.999, 3.149], [7.955, 1.757, 1.492], [5.892, 9.307, 8.588], [3.057, 0.875, 1.347], [5.066, 9.394, 1.366], [6.632, 4.163, 0.762], [6.89, 7.598, 0.712], [6.194, 9.994, 5.409], [1.533, 5.352, 6.257], [9.729, 3.95, 1.788], [10.036, 4.27, 7.629], [1.959, 2.645, 6.248], [1.699, 9.626, 3.153], [0.469, 9.74, 7.953], [9.147, 7.453, 2.433], [4.46, 2.725, 4.921], [9.351, 6.758, 5.965], [5.018, 2.776, 1.934], [8.2, 7.242, 8.998], [1.123, 5.232, 9.47], [3.438, 9.999, 5.89], [6.816, 6.727, 5.756], [8.275, 9.141, 7.037], [2.56, 8.132, 0.914], [1.367, 8.258, 5.556], [4.783, 7.82, 6.651], [1.319, 2.678, 0.037], [0.064, 7.977, 10.369], [0.327, 7.085, 7.965], [4.643, 0.863, 7.389], [4.547, 5.087, 6.089], [4.961, 6.087, 1.547], [0.918, 5.648, 2.266], [2.986, 10.234, 9.347], [4.109, 0.444, 3.623], [9.03, 5.403, 3.834], [9.546, 1.645, 6.658], [3.422, 2.463, 9.436], [10.459, 3.23, 4.567], [0.862, 0.075, 10.431], [5.679, 5.246, 3.886], [8.275, 10.093, 10.118], [8.023, 4.626, 9.029], [2.672, 7.844, 8.421], [6.41, 7.765, 3.509], [9.227, 2.206, 9.537], [3.156, 5.736, 3.932], [0.008, 1.593, 2.235]]}}, "structure_relaxed_by_dft": {"cubic_cell_side_angstrom": 10.541, "positions_angstrom": {"Al": [[1.883, 6.081, 7.933], [6.934, 0.08, 9.131], [9.673, 5.732, 2.139], [2.352, 1.168, 10.22], [2.43, 3.985, 9.774], [6.429, 2.34, 0.874], [3.728, 1.924, 2.772], [4.936, 2.081, 8.592], [5.694, 4.445, 2.279], [4.845, 4.997, 7.8], [5.592, 7.778, 1.936], [0.482, 1.933, 5.773], [2.053, 9.65, 4.881]], "Hf": [[4.856, 6.888, 4.758], [2.832, 6.298, 2.009], [8.814, 2.79, 3.169], [8.347, 2.935, 7.894], [1.132, 3.509, 1.83], [9.589, 0.996, 0.399], [6.816, 7.726, 7.485], [8.765, 8.276, 0.54], [6.912, 5.822, 10.243], [2.816, 4.048, 5.184], [8.221, 7.271, 4.252], [8.014, 0.334, 5.928], [10.259, 10.345, 3.348], [10.263, 8.43, 6.53], [6.229, 3.835, 5.241], [9.997, 4.873, 5.72], [9.744, 5.73, 9.09], [4.007, 9.317, 7.758]], "Nb": [[4.904, 0.759, 5.385], [1.294, 8.91, 9.371], [3.283, 9.543, 1.862]], "O": [[2.427, 3.011, 3.304], [0.818, 0.363, 5.087], [5.772, 6.225, 8.617], [5.729, 3.455, 7.797], [8.798, 1.004, 4.129], [3.262, 4.974, 8.466], [2.797, 4.542, 0.93], [8.946, 5.988, 0.469], [5.98, 1.43, 9.94], [9.422, 9.818, 1.671], [9.209, 9.082, 4.68], [6.978, 3.427, 3.359], [6.596, 1.803, 5.468], [7.353, 1.069, 7.76], [8.062, 4.004, 6.012], [3.907, 7.97, 3.096], [7.948, 1.749, 1.512], [5.889, 9.272, 8.57], [3.034, 0.911, 1.365], [5.042, 9.388, 1.354], [6.609, 4.131, 0.741], [6.862, 7.611, 0.716], [6.169, 9.949, 5.392], [1.526, 5.342, 6.241], [9.705, 3.941, 1.77], [9.997, 4.263, 7.616], [1.983, 2.631, 6.259], [1.698, 9.587, 3.131], [0.495, 9.708, 7.937], [9.129, 7.44, 2.438], [4.443, 2.702, 4.827], [9.31, 6.741, 5.955], [5.002, 2.754, 1.927], [8.173, 7.238, 8.989], [1.113, 5.21, 9.451], [3.411, 9.963, 5.899], [6.788, 6.673, 5.737], [8.253, 9.117, 7.017], [2.54, 8.106, 0.879], [1.346, 8.219, 5.504], [4.773, 7.798, 6.627], [1.296, 2.653, 0.019], [0.061, 7.91, 10.354], [0.326, 7.075, 7.949], [4.63, 0.847, 7.376], [4.536, 5.057, 6.057], [4.964, 6.068, 1.501], [0.921, 5.639, 2.25], [3.006, 10.178, 9.367], [4.067, 0.401, 3.617], [9.003, 5.369, 3.817], [9.521, 1.649, 6.648], [3.417, 2.446, 9.406], [10.475, 3.227, 4.566], [0.872, 0.054, 10.418], [5.658, 5.241, 3.849], [8.288, 10.079, 10.069], [7.974, 4.641, 8.99], [2.679, 7.796, 8.415], [6.39, 7.742, 3.501], [9.158, 2.224, 9.523], [3.147, 5.729, 3.912], [0.022, 1.597, 2.245]]}}, "run_times": ["melt and quench on the learned potential PET-MAD-S 1.6, 6 runs (96 to 99 atoms): 4,808 to 5,244 s each on 4 vCPUs (AMD EPYC).", "r²SCAN+rVV10 relaxation in VASP, 6 runs (96 to 99 atoms): 235 to 590 s each on 16 vCPUs (AMD EPYC, Intel Xeon).", "r²SCAN response to a field in VASP, 4 runs (97 to 99 atoms): 803 to 1,854 s each on 16 vCPUs (AMD EPYC, Intel Xeon).", "r²SCAN+rVV10 force constants in VASP, 4 runs (97 to 99 atoms): 507 to 753 s each on 16 vCPUs (AMD EPYC, Intel Xeon).", "r²SCAN+rVV10 elastic constants in VASP, 6 runs (96 to 99 atoms): 755 to 1,216 s each on 16 vCPUs (AMD EPYC, Intel Xeon).", "HSE06 levels in VASP, 4 runs (97 to 99 atoms): 162 to 233 s each on 16 vCPUs (AMD EPYC, Intel Xeon).", "r²SCAN optical spectrum in VASP, 4 runs (97 to 99 atoms): 492 to 764 s each on 16 vCPUs (AMD EPYC, Intel Xeon)."]}